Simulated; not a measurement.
{"series": "Hf0.5Zr0.5O2 with 2n Lu on cation sites and n anion vacancies, in a cell of 32 formula units, stress-free", "what_changes": "the number n", "about": "These values are gathered from the members' own records, and the series may have further members that aren't given here. A pair of members is compared in the methods that have both. The methods disagree on it if two put it in opposite orders, each by more than any stated margin, and it's otherwise too close to tell if one is within that margin. Signs are counted likewise. A percentage is null where the mean size is within the margin. Agreement between methods doesn't show that they're right.", "quantities": [{"quantity": "the monoclinic (P2₁/c) phase's energy over the polar phase's, in meV per formula unit", "methods_and_checks": ["DFT, from structures that the learned potential PET-MAD proposed. Each semilocal functional has its own relaxations, and any other method is a single point on those of r²SCAN+rVV10. The nearest checks against measurements follow, for r²SCAN+rVV10. The tetragonal phase's energy over the monoclinic's at 0 K, against the heats of that change in hot HfO2 and ZrO2: 28% too high on 2 values (mark 30%); the change is 98% off. This missed our marks. Whether the dopants with which one lab found a high remanent polarisation (Y, La, Sr, Ba, Nd, Sm and Er) favour polar over monoclinic HfO2, at 6.25%, more than those with a low one (Al, Ga, In, Mg, Co and Ni): 42 of 42 pairs go the right way. This met our marks. The order within either group wasn't tested. Which way HfO2's phases move with more Y, Sr, Ba, Mg or Ce, against experiment: 5 of 6 go the right way. This met our marks. The wrong one is Mg's."], "members": [{"member": "n = 0 (Hf16Zr16O64)", "r²SCAN+rVV10": -38.9, "r²SCAN": -55.7, "PBEsol": -56.4, "LDA": -44.2, "HSE06": -65.6}, {"member": "n = 1 (Hf15Zr15Lu2O63)", "r²SCAN+rVV10": -32.6, "r²SCAN": -49.0, "PBEsol": -49.4, "LDA": -37.6, "HSE06": -58.9}, {"member": "n = 2 (Hf14Zr14Lu4O62)", "r²SCAN": -37.6, "PBEsol": -37.9, "LDA": -23.4, "HSE06": -48.5}, {"member": "n = 3 (Hf13Zr13Lu6O61)", "note": "Its own record lists a doubt. The cell that is listed as the polar phase is strongly distorted, and lies 32% of the way to the tetragonal phase. The cell that is listed as the monoclinic phase is strongly distorted, and lies 25% of the way to the tetragonal phase.", "r²SCAN": -33.1, "PBEsol": -29.9, "LDA": -14.7, "HSE06": -41.8}]}, {"quantity": "the tetragonal (P4₂/nmc) phase's energy over the polar phase's, in meV per formula unit", "methods_and_checks": ["DFT, from structures that the learned potential PET-MAD proposed. Each semilocal functional has its own relaxations, and any other method is a single point on those of r²SCAN+rVV10. The nearest checks against measurements follow, for r²SCAN+rVV10. The tetragonal phase's energy over the monoclinic's at 0 K, against the heats of that change in hot HfO2 and ZrO2: 28% too high on 2 values (mark 30%); the change is 98% off. This missed our marks. Whether the dopants with which one lab found a high remanent polarisation (Y, La, Sr, Ba, Nd, Sm and Er) favour polar over monoclinic HfO2, at 6.25%, more than those with a low one (Al, Ga, In, Mg, Co and Ni): 42 of 42 pairs go the right way. This met our marks. The order within either group wasn't tested. Which way HfO2's phases move with more Y, Sr, Ba, Mg or Ce, against experiment: 5 of 6 go the right way. This met our marks. The wrong one is Mg's."], "members": [{"member": "n = 0 (Hf16Zr16O64)", "r²SCAN+rVV10": 53.9, "r²SCAN": 56.4, "PBEsol": 50.5, "LDA": 39.2, "HSE06": 54.2}, {"member": "n = 1 (Hf15Zr15Lu2O63)", "r²SCAN+rVV10": 24.0, "r²SCAN": 29.8, "PBEsol": 23.3, "LDA": 7.7, "HSE06": 26.8}, {"member": "n = 2 (Hf14Zr14Lu4O62)", "r²SCAN": -1.2, "PBEsol": -8.4, "LDA": -24.4, "HSE06": -5.2}, {"member": "n = 3 (Hf13Zr13Lu6O61)", "note": "In r²SCAN+rVV10 the tetragonal cell is nearer to the cubic phase than to the tetragonal one. Its own record lists a doubt. The cell that is listed as the polar phase is strongly distorted, and lies 32% of the way to the tetragonal phase. Of the Hf and Zr that could have eight bonds in the tetragonal cell, fewer keep them in r²SCAN (55%) than in r²SCAN+rVV10 (80%). So that cell has distorted there, and part of the difference between the functionals is one of structure.", "PBEsol": -44.1, "LDA": -60.8, "HSE06": -42.5}]}, {"quantity": "the polar phase's gap, in eV", "methods_and_checks": ["DFT, from structures that the learned potential PET-MAD proposed. Each semilocal functional has its own relaxations, and any other method is a single point on those of r²SCAN+rVV10. The gap counts a defect's level. The nearest checks against measurements follow. The HSE06 gap, against a film of Hf0.5Zr0.5O2: 6% too high on 1 value (mark 10%). This met our marks."], "members": [{"member": "n = 0 (Hf16Zr16O64)", "r²SCAN+rVV10": 4.58, "r²SCAN": 4.58, "PBEsol": 4.03, "LDA": 4.05, "HSE06": 5.72}, {"member": "n = 1 (Hf15Zr15Lu2O63)", "r²SCAN+rVV10": 3.79, "r²SCAN": 3.87, "PBEsol": 3.4, "LDA": 3.36, "HSE06": 4.93}, {"member": "n = 2 (Hf14Zr14Lu4O62)", "r²SCAN+rVV10": 4.18, "r²SCAN": 4.22, "PBEsol": 3.73, "LDA": 3.72, "HSE06": 5.33}, {"member": "n = 3 (Hf13Zr13Lu6O61)", "note": "Its own record lists a doubt. The cell that is listed as the polar phase is strongly distorted, and lies 32% of the way to the tetragonal phase.", "r²SCAN+rVV10": 3.73, "r²SCAN": 3.8, "PBEsol": 3.33, "LDA": 3.28, "HSE06": 4.86}], "agreement": {"margin": 0.03, "all methods": {"on_each_member's_sign": {"agree": 4, "disagree": 0}, "on_each_pair's_order": {"agree": 6, "disagree": 0}}, "r²SCAN against r²SCAN+rVV10": {"on_each_member's_sign": {"agree": 4, "disagree": 0}, "on_each_pair's_order": {"agree": 6, "disagree": 0}, "mean_difference": 0.0475, "mean_absolute_difference_as_percent_of_the_mean_size": 1.2, "mean_absolute_difference_in_changes_between_members_as_percent_of_their_mean_size": 9.2}, "PBEsol against r²SCAN+rVV10": {"on_each_member's_sign": {"agree": 4, "disagree": 0}, "on_each_pair's_order": {"agree": 6, "disagree": 0}, "mean_difference": -0.447, "mean_absolute_difference_as_percent_of_the_mean_size": 11.0, "mean_absolute_difference_in_changes_between_members_as_percent_of_their_mean_size": 18.0}, "LDA against r²SCAN+rVV10": {"on_each_member's_sign": {"agree": 4, "disagree": 0}, "on_each_pair's_order": {"agree": 6, "disagree": 0}, "mean_difference": -0.468, "mean_absolute_difference_as_percent_of_the_mean_size": 11.5, "mean_absolute_difference_in_changes_between_members_as_percent_of_their_mean_size": 10.5}, "HSE06 against r²SCAN+rVV10": {"on_each_member's_sign": {"agree": 4, "disagree": 0}, "on_each_pair's_order": {"agree": 6, "disagree": 0}, "mean_difference": 1.14, "mean_absolute_difference_as_percent_of_the_mean_size": 28.0, "mean_absolute_difference_in_changes_between_members_as_percent_of_their_mean_size": 2.0}}}, {"quantity": "the barrier to uniform reversal by the tetragonal structure, in meV per formula unit", "methods_and_checks": ["DFT, from structures that the learned potential PET-MAD proposed. Each semilocal functional has its own relaxations, and any other method is a single point on those of r²SCAN+rVV10. A barrier is its top over the starting state, so it leaves out the larger climb from any lower structure on the way. Barriers have no measured values. The nearest checks against measurements follow, for r²SCAN+rVV10. The steepest slope of a uniform reversal's energy against its polarisation, on the route where it's least, against the coercive fields along c of (111) HfO2 films with Ce, Y or Zr: 7.7 times as large on 5 values (mark 50%). This missed our marks. Films switch by nuclei and moving walls."], "members": [{"member": "n = 0 (Hf16Zr16O64)", "r²SCAN+rVV10": 62.2, "r²SCAN": 61.1, "PBEsol": 59.2, "LDA": 56.9, "HSE06": 59.4}, {"member": "n = 1 (Hf15Zr15Lu2O63)", "r²SCAN+rVV10": 45.6, "r²SCAN": 46.6, "PBEsol": 43.8, "LDA": 39.8, "HSE06": 44.3}, {"member": "n = 2 (Hf14Zr14Lu4O62)", "note": "Its own record lists a doubt. In LDA, the reversed state of the route by the tetragonal structure relaxed to a structure nearer to the tetragonal phase.", "r²SCAN+rVV10": 27.0, "r²SCAN": 29.0, "PBEsol": 26.1, "HSE06": 27.6}, {"member": "n = 3 (Hf13Zr13Lu6O61)", "note": "No value, as the reversed state relaxed to a structure nearer to the cubic phase."}], "agreement": {"margin": 2.0, "all methods": {"on_each_member's_sign": {"agree": 3, "disagree": 0}, "on_each_pair's_order": {"agree": 3, "disagree": 0}}, "r²SCAN against r²SCAN+rVV10": {"on_each_member's_sign": {"agree": 3, "disagree": 0}, "on_each_pair's_order": {"agree": 3, "disagree": 0}, "mean_difference": 0.633, "mean_absolute_difference_as_percent_of_the_mean_size": 3.0, "mean_absolute_difference_in_changes_between_members_as_percent_of_their_mean_size": 8.8}, "PBEsol against r²SCAN+rVV10": {"on_each_member's_sign": {"agree": 3, "disagree": 0}, "on_each_pair's_order": {"agree": 3, "disagree": 0}, "mean_difference": -1.9, "mean_absolute_difference_as_percent_of_the_mean_size": 4.2, "mean_absolute_difference_in_changes_between_members_as_percent_of_their_mean_size": 6.0}, "HSE06 against r²SCAN+rVV10": {"on_each_member's_sign": {"agree": 3, "disagree": 0}, "on_each_pair's_order": {"agree": 3, "disagree": 0}, "mean_difference": -1.17, "mean_absolute_difference_as_percent_of_the_mean_size": 3.5, "mean_absolute_difference_in_changes_between_members_as_percent_of_their_mean_size": 9.7}, "LDA against r²SCAN+rVV10": {"on_each_member's_sign": {"agree": 2, "disagree": 0}, "on_each_pair's_order": {"agree": 1, "disagree": 0}, "mean_difference": -5.55, "mean_absolute_difference_as_percent_of_the_mean_size": 10.3, "mean_absolute_difference_in_changes_between_members_as_percent_of_their_mean_size": 3.0}}}, {"quantity": "the barrier to uniform reversal across the cation planes, in meV per formula unit", "methods_and_checks": ["DFT, from structures that the learned potential PET-MAD proposed. Each semilocal functional has its own relaxations, and any other method is a single point on those of r²SCAN+rVV10. A barrier is its top over the starting state, so it leaves out the larger climb from any lower structure on the way. Barriers have no measured values. The nearest checks against measurements follow, for r²SCAN+rVV10. The steepest slope of a uniform reversal's energy against its polarisation, on the route where it's least, against the coercive fields along c of (111) HfO2 films with Ce, Y or Zr: 7.7 times as large on 5 values (mark 50%). This missed our marks. Films switch by nuclei and moving walls."], "members": [{"member": "n = 0 (Hf16Zr16O64)", "r²SCAN+rVV10": 148.2, "r²SCAN": 161.8, "PBEsol": 152.4, "LDA": 148.3, "HSE06": 181.5}, {"member": "n = 1 (Hf15Zr15Lu2O63)", "r²SCAN+rVV10": 151.0, "r²SCAN": 162.8, "PBEsol": 153.2, "LDA": 150.9, "HSE06": 181.6}, {"member": "n = 2 (Hf14Zr14Lu4O62)", "r²SCAN+rVV10": 170.2, "r²SCAN": 177.6, "PBEsol": 166.0, "LDA": 167.8, "HSE06": 192.5}, {"member": "n = 3 (Hf13Zr13Lu6O61)", "note": "No value, as the reversed state relaxed to a structure nearer to the tetragonal phase."}], "agreement": {"margin": 2.0, "all methods": {"on_each_member's_sign": {"agree": 3, "disagree": 0}, "on_each_pair's_order": {"agree": 2, "disagree": 0, "too_close_to_tell": 1}}, "r²SCAN against r²SCAN+rVV10": {"on_each_member's_sign": {"agree": 3, "disagree": 0}, "on_each_pair's_order": {"agree": 2, "disagree": 0, "too_close_to_tell": 1}, "mean_difference": 10.9, "mean_absolute_difference_as_percent_of_the_mean_size": 7.0, "mean_absolute_difference_in_changes_between_members_as_percent_of_their_mean_size": 28.2}, "PBEsol against r²SCAN+rVV10": {"on_each_member's_sign": {"agree": 3, "disagree": 0}, "on_each_pair's_order": {"agree": 2, "disagree": 0, "too_close_to_tell": 1}, "mean_difference": 0.733, "mean_absolute_difference_as_percent_of_the_mean_size": 2.3, "mean_absolute_difference_in_changes_between_members_as_percent_of_their_mean_size": 38.2}, "LDA against r²SCAN+rVV10": {"on_each_member's_sign": {"agree": 3, "disagree": 0}, "on_each_pair's_order": {"agree": 3, "disagree": 0}, "mean_difference": -0.8, "mean_absolute_difference_as_percent_of_the_mean_size": 0.6, "mean_absolute_difference_in_changes_between_members_as_percent_of_their_mean_size": 11.4}, "HSE06 against r²SCAN+rVV10": {"on_each_member's_sign": {"agree": 3, "disagree": 0}, "on_each_pair's_order": {"agree": 2, "disagree": 0, "too_close_to_tell": 1}, "mean_difference": 28.7, "mean_absolute_difference_as_percent_of_the_mean_size": 18.4, "mean_absolute_difference_in_changes_between_members_as_percent_of_their_mean_size": 50.0}}}, {"quantity": "the barrier on the lowest free path found, in meV per formula unit", "methods_and_checks": ["DFT, from structures that the learned potential PET-MAD proposed. Each semilocal functional has its own relaxations, and any other method is a single point on those of r²SCAN+rVV10. A barrier is its top over the starting state, so it leaves out the larger climb from any lower structure on the way. On a free path the rows of atoms needn't reverse in step, so its barrier depends on the cell's size. The main method is r²SCAN+rVV10. The other methods have only the saddle that is highest in the main one. Barriers have no measured values. The nearest checks against measurements follow, for r²SCAN+rVV10. The steepest slope of a uniform reversal's energy against its polarisation, on the route where it's least, against the coercive fields along c of (111) HfO2 films with Ce, Y or Zr: 7.7 times as large on 5 values (mark 50%). This missed our marks. Films switch by nuclei and moving walls."], "members": [{"member": "n = 0 (Hf16Zr16O64)", "r²SCAN+rVV10": 56.8, "r²SCAN": 61.4, "PBEsol": 56.3, "LDA": 55.9}, {"member": "n = 1 (Hf15Zr15Lu2O63)", "r²SCAN+rVV10": 41.3, "r²SCAN": 42.0, "PBEsol": 39.3, "LDA": 34.9, "HSE06": 40.0}, {"member": "n = 2 (Hf14Zr14Lu4O62)", "note": "Its own record lists a doubt. In LDA no saddle was found near the free path's top, so it has no value there.", "r²SCAN+rVV10": 26.0, "r²SCAN": 27.1, "PBEsol": 24.8, "HSE06": 25.9}, {"member": "n = 3 (Hf13Zr13Lu6O61)", "note": "No value, for a reason that its own record gives."}]}, {"quantity": "the polarisation that reverses by the tetragonal structure, in μC/cm²", "methods_and_checks": ["DFT, from structures that the learned potential PET-MAD proposed. Each semilocal functional has its own relaxations, and any other method is a single point on those of r²SCAN+rVV10. The nearest checks against measurements follow, for r²SCAN+rVV10. The polarisation by the tetragonal route, against spontaneous ones inferred from Y-doped HfO2 films: 12% off on 3 values (mark 20%). This met our marks. That polarisation, against √3 times the remanent one of (111) HfO2 films with Ce, Y or Zr: 2.1 times as large on 5 values (mark 20%); the changes are 46% off; 2 of 2 go the right way. This missed our marks. A remanent value counts only the part of a film that is polar and switches."], "members": [{"member": "n = 0 (Hf16Zr16O64)", "r²SCAN+rVV10": 53.8, "r²SCAN": 52.0, "PBEsol": 54.5, "LDA": 56.7}, {"member": "n = 1 (Hf15Zr15Lu2O63)", "r²SCAN+rVV10": 49.3, "r²SCAN": 47.8, "PBEsol": 50.0, "LDA": 51.9}, {"member": "n = 2 (Hf14Zr14Lu4O62)", "note": "Its own record lists a doubt. In LDA, the reversed state of the route by the tetragonal structure relaxed to a structure nearer to the tetragonal phase.", "r²SCAN+rVV10": 37.4, "r²SCAN": 36.9, "PBEsol": 38.1}, {"member": "n = 3 (Hf13Zr13Lu6O61)", "note": "No value, as the reversed state relaxed to a structure nearer to the cubic phase."}], "agreement": {"margin": 0.3, "all methods": {"on_each_member's_sign": {"agree": 3, "disagree": 0}, "on_each_pair's_order": {"agree": 3, "disagree": 0}}, "r²SCAN against r²SCAN+rVV10": {"on_each_member's_sign": {"agree": 3, "disagree": 0}, "on_each_pair's_order": {"agree": 3, "disagree": 0}, "mean_difference": -1.27, "mean_absolute_difference_as_percent_of_the_mean_size": 2.7, "mean_absolute_difference_in_changes_between_members_as_percent_of_their_mean_size": 7.9}, "PBEsol against r²SCAN+rVV10": {"on_each_member's_sign": {"agree": 3, "disagree": 0}, "on_each_pair's_order": {"agree": 3, "disagree": 0}, "mean_difference": 0.7, "mean_absolute_difference_as_percent_of_the_mean_size": 1.5, "mean_absolute_difference_in_changes_between_members_as_percent_of_their_mean_size": 0.0}, "LDA against r²SCAN+rVV10": {"on_each_member's_sign": {"agree": 2, "disagree": 0}, "on_each_pair's_order": {"agree": 1, "disagree": 0}, "mean_difference": 2.75, "mean_absolute_difference_as_percent_of_the_mean_size": 5.3, "mean_absolute_difference_in_changes_between_members_as_percent_of_their_mean_size": 6.7}}}, {"quantity": "the polarisation that reverses across the cation planes, in μC/cm²", "methods_and_checks": ["DFT, from structures that the learned potential PET-MAD proposed. Each semilocal functional has its own relaxations, and any other method is a single point on those of r²SCAN+rVV10. The nearest checks against measurements follow, for r²SCAN+rVV10. The polarisation by the tetragonal route, against spontaneous ones inferred from Y-doped HfO2 films: 12% off on 3 values (mark 20%). This met our marks. That polarisation, against √3 times the remanent one of (111) HfO2 films with Ce, Y or Zr: 2.1 times as large on 5 values (mark 20%); the changes are 46% off; 2 of 2 go the right way. This missed our marks. A remanent value counts only the part of a film that is polar and switches."], "members": [{"member": "n = 0 (Hf16Zr16O64)", "r²SCAN+rVV10": 67.3, "r²SCAN": 68.5, "PBEsol": 67.0, "LDA": 66.7}, {"member": "n = 1 (Hf15Zr15Lu2O63)", "r²SCAN+rVV10": 66.5, "r²SCAN": 67.6, "PBEsol": 66.3, "LDA": 66.3}, {"member": "n = 2 (Hf14Zr14Lu4O62)", "r²SCAN+rVV10": 70.6, "r²SCAN": 70.9, "PBEsol": 70.4, "LDA": 72.3}, {"member": "n = 3 (Hf13Zr13Lu6O61)", "note": "No value, as the reversed state relaxed to a structure nearer to the tetragonal phase."}], "agreement": {"margin": 0.3, "all methods": {"on_each_member's_sign": {"agree": 3, "disagree": 0}, "on_each_pair's_order": {"agree": 3, "disagree": 0}}, "r²SCAN against r²SCAN+rVV10": {"on_each_member's_sign": {"agree": 3, "disagree": 0}, "on_each_pair's_order": {"agree": 3, "disagree": 0}, "mean_difference": 0.867, "mean_absolute_difference_as_percent_of_the_mean_size": 1.3, "mean_absolute_difference_in_changes_between_members_as_percent_of_their_mean_size": 22.0}, "PBEsol against r²SCAN+rVV10": {"on_each_member's_sign": {"agree": 3, "disagree": 0}, "on_each_pair's_order": {"agree": 3, "disagree": 0}, "mean_difference": -0.233, "mean_absolute_difference_as_percent_of_the_mean_size": 0.3, "mean_absolute_difference_in_changes_between_members_as_percent_of_their_mean_size": 2.4}, "LDA against r²SCAN+rVV10": {"on_each_member's_sign": {"agree": 3, "disagree": 0}, "on_each_pair's_order": {"agree": 3, "disagree": 0}, "mean_difference": 0.3, "mean_absolute_difference_as_percent_of_the_mean_size": 1.2, "mean_absolute_difference_in_changes_between_members_as_percent_of_their_mean_size": 56.1}}}]}